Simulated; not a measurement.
{"formula": "ZnHfN2", "space_group": "P3m1", "property": "infrared spectrum", "method": {"name": "r²SCAN, from the harmonic vibrations at Γ and the Born charges", "program": "dft", "known_error": "In our tests of r²SCAN on 200 measured infrared and Raman lines of 41 crystals, half of the frequencies were within 1.6% and nine in ten within 7%, soft ones worst, but no intensity was compared with a measurement."}, "notes": ["By symmetry, the optical modes are 3A1 + 3E, seen in both Raman and infrared spectra.", "The lines are at their harmonic, transverse frequencies. Stability away from Γ wasn't calculated. Intensities are areas, averaged over directions and for a mole of the formula as it's written. A relative one has the largest as 100. Brackets give the direction of the field that is absorbed. Only the main shares of the kinetic energy are given. A line with no motion named may still stretch bonds.", "The values leave out spin–orbit coupling.", "The remaining notes are on the crystal's structure and ground state.", "The gap in r²SCAN is typically 20 to 30% too narrow, by our tests."], "caution": "The crystal's structure or ground state is in some doubt; see the notes after the results.", "values": {"infrared_active_lines": 6, "strongest_line_cm-1": 269, "its_intensity_km_per_mol": 4522, "total_intensity_km_per_mol": 6203, "highest_polar_longitudinal_frequency_cm-1": 751, "lines": [{"frequency_cm-1": 89, "symmetry": "E (⊥ c)", "relative_intensity": 1, "raman_active": true, "kinetic_energy": "Zn 70%, Hf 28%"}, {"frequency_cm-1": 269, "symmetry": "E (⊥ c)", "relative_intensity": 100, "raman_active": true, "kinetic_energy": "N 89%", "motion": "stretches Zn–N"}, {"frequency_cm-1": 275, "symmetry": "A1 (∥ c)", "relative_intensity": 0, "raman_active": true, "kinetic_energy": "Zn 71%, Hf 29%"}, {"frequency_cm-1": 435, "symmetry": "A1 (∥ c)", "relative_intensity": 25, "raman_active": true, "kinetic_energy": "N 91%", "motion": "stretches Zn–N"}, {"frequency_cm-1": 500, "symmetry": "E (⊥ c)", "relative_intensity": 6, "raman_active": true, "kinetic_energy": "N 98%"}, {"frequency_cm-1": 708, "symmetry": "A1 (∥ c)", "relative_intensity": 4, "raman_active": true, "kinetic_energy": "N 98%", "motion": "stretches Zn–N"}]}, "structure": {"cell": {"a": 3.246, "c": 5.281}, "sites": [["Zn", "1a", 0, 0, 0], ["Hf", "1b", "1/3", "2/3", 0.4493], ["N", "1a", 0, 0, 0.6345], ["N", "1c", "2/3", "1/3", 0.1946]], "relaxed_in": "r²SCAN", "starting_structure": "a calculated one from the Materials Project"}, "ground_state": {"method": "r²SCAN", "program": "dft", "energy_above_hull_meV_per_atom": 0, "magnetic_order": "none"}, "notes_on_the_results": {"notes": ["The Born charges, as means over directions and each element's atoms, are 2.08 for Zn, 5.14 for Hf and −3.61 for N.", "The remaining notes are on the crystal's structure and ground state.", "Learned potentials relaxed some other structures of this formula and put them higher, and DFT didn't calculate them, so one may still be lower."]}, "run_times": {"this_property": ["r²SCAN DFPT Γ-point phonons, permittivity and Born charges with their ground state (4 atoms, 375 k-points, 1,080-point k-mesh for the field's response in a reduced basis): 5.8 min on 4 vCPUs (Intel Xeon)."]}}